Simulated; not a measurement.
{"step": "RhCl(PF3)2* → Rh(PF3)2* + Cl*", "covered_by": "Si*, 8 in the cell, or 4.5 a nm²", "face": "Rh(211)", "about": "Part of a network of reactions for the thermal atomic layer deposition of Rh on itself. The slab was cut from the crystal at rev-vdW-DF2's lattice (a = 3.811 Å), and is 8.4 Å thick, with its lowest 50% of atoms held. It has (111) terraces three atoms wide, between (100) steps. In rev-vdW-DF2's tests of this slab with Cl, CO and an adatom, a finer k-mesh than the energies' moved an energy of adsorption by up to 0.02 eV (1.3%), a wider cell (where the site was the same) by 0.006 eV (0.4%), and more held layers by 0.03 eV (1.7%), where the percentages are of those energies' mean size. The clean slab has no moment in rev-vdW-DF2, but r²SCAN+rVV10 has a magnetic state that is 2 meV an atom lower, which isn't used.", "method": "Plane-wave PAW DFT in our DFT code. rev-vdW-DF2 made the structures and vibrations, from starts that learned potentials proposed, and r²SCAN+rVV10, optB88-vdW and RPBE are single points on those structures. optB88-vdW is close kin to rev-vdW-DF2, so their agreement shows little. RPBE has no dispersion, so it binds large fragments too weakly, to the slab and to each other. A star marks what is adsorbed. Energies are electronic, with no zero-point energy unless they say so. PET-MAD ran with D3 dispersion. The slab is Rh120, with its lowest 60 atoms held, in a cell of 1.78 nm² by 27.5 Å, with a dipole correction. Its k-mesh is 2×2 shifted for structures and 2×2 shifted for energies, which are extrapolated from a Gaussian smearing of 0.2 eV. Each energy had a search for lower electronic states. rev-vdW-DF2's also tested for a magnet, and the other methods have spin only where it found one. In a bond or a structure the slab's atoms are marked (s) and the layer's (l), and z is from the slab's highest atom under the layer alone. Atoms count as bonded within 1.22 times the sum of their covalent radii plus 0.1 Å, and hollows of different stacking aren't told apart. Wavenumbers are with the slab held still, so by the reduced mass the stretch of a bond to one of its atoms is too low, by up to about half where that atom is much the lighter. The layer is held still too, so the stretch of a heavy atom's bond to one of its light atoms can be several times too low. The layer serves as the surface. Its atoms stay near their places in the lowest arrangement found in which all touch the slab, and none of the slab's moves by over about 1.8 Å. Each energy is taken against that layer alone. Whatever the equation names is added to the whole layer. Whether such a layer would form, or last at a process's temperature, isn't tested here. Each reactant and product is at its lowest found, in a cell of its own with the whole layer.", "the_layer_alone_in_rev-vdW-DF2": {"copies_by_their_bonds": {"Si to 5 Rh": 8}, "contacts_of_bonding_length_between_copies": {"Si–Si": 6}}, "search": "The learned potential PET-MAD began 18 scans and 40 guesses with the bonds half made, and refined the lowest. Another search began from a low pose of RhCl(PF3)2* that DFT had relaxed, and DFT also tried pulling that apart. DFT tried only the lowest few paths, and a lower one may exist. Moves between sites are taken to be faster than the step.", "known_errors": ["Against 15 barriers of small molecules on Ru, Rh, Ir and NiAl, derived from measurements (three are those of functionals that match molecular beams, one of them RPBE), the mean absolute error was 0.41 eV (46% of the mean size) in rev-vdW-DF2, 0.50 (55%) in r²SCAN+rVV10, 0.35 (39%) in optB88-vdW and 0.16 (18%) in RPBE. On average rev-vdW-DF2 put the 7 from the gas 0.56 eV (77%) too low, the 5 splittings on the surface 0.29 eV (31%) too low and the 3 recombinations 0.28 eV (22%) too high. In rev-vdW-DF2, 29 differences between them of over 0.2 eV (0.87 on average) were 58% off, and 86% had the right sign. So rev-vdW-DF2 missed our pass mark (0.2 eV and 25%, with differences under 50% off and 85% right in sign). RPBE met it. Trends between faces are barely tested. No measured case had a halogen, a precursor or a large ligand, or was on Mo or a silicide.", "In all 26 whole reactions that were checked against tabulated enthalpies (of metal halides, carbonyls and RuO₄), all four methods put the way from the gaseous precursor to the film too far uphill, by a mean 1.6 to 1.9 eV a molecule (47% to 57% of the mean size). Their spread doesn't show this error, and how it's shared among the steps is unknown.", "That check is of clean faces. Among spectators only two values were checked, water's binding among O on Ru and CO's barrier to burning among O on Rh (with 0.44 of a layer, against the measured 0.5), and the mean absolute error was 0.18 eV (20% of the mean size) in rev-vdW-DF2, 0.33 (37%) in r²SCAN+rVV10, 0.18 (21%) in optB88-vdW and 0.27 (30%) in RPBE. These are too few for a pass.", "A lower arrangement may exist. A fragment that is no step's reactant has seldom had such a start.", "Of 161 random states and tops on covered faces, a search twice as long from another seed found one lower by over 0.1 eV for 29 (18%), by 1.12 eV at most, and only a higher one for 25. It found one for 1 of the 2 that had none.", "In 14 random cases with no spin in the narrower cells, VASP's r²SCAN+rVV10 gave the saddles' heights over their two ends within 0.008 eV of this program's on average (1.0% of their mean size), and 0.04 eV at worst."], "outcome": "On the lowest proposed path DFT found no saddle, and its start relaxed straight to the products. The top is no stationary point: DFT relaxed it with its reacting coordinates held where PET-MAD's path was highest, and with springs on any other bond within the adsorbate that was about to part.", "top_above_the_reactants_eV": {"covered": {"rev-vdW-DF2": 0.28, "r²SCAN+rVV10": 0.27, "optB88-vdW": 0.28, "RPBE": 0.34, "range": "0.07 eV, 24% of their mean size (0.01 eV without RPBE)"}, "clean": {"rev-vdW-DF2": 0.08, "r²SCAN+rVV10": 0.07, "optB88-vdW": 0.07, "RPBE": 0.03}}, "top_above_the_free_molecule_eV": {"covered": {"rev-vdW-DF2": -3.9, "r²SCAN+rVV10": -4.43, "optB88-vdW": -3.91, "RPBE": -2.16, "range": "2.27 eV, 63% of their mean size (0.53 eV without RPBE)", "signs": "agree"}, "clean": {"rev-vdW-DF2": -4.16, "r²SCAN+rVV10": -4.73, "optB88-vdW": -4.16, "RPBE": -2.19}}, "rates": {"about": "By transition-state theory, at kT/h over the highest in free energy of the top and the two sides, with no tunnelling, diffusion or count of equivalent paths. Where two fragments meet, a constant is per site, and is to be multiplied by both coverages. The adsorbate's atoms vibrate harmonically on a rigid slab, with imaginary modes and those under 50 cm⁻¹ raised to that, which understates the entropy of what is loosely bound. They leave out the layer's own vibrations and the entropy of its arrangements. The products apart have no energy here, so no rise to them is counted.", "°C": [200, 300, 400], "forward": {"rev-vdW-DF2_zero_point_change_to_the_top_eV": -0.01, "rev-vdW-DF2_prefactor_over_the_top_at_300_°C_per_s": "2.4e+12", "log10_rate_constant_per_s": {"rev-vdW-DF2": [9.4, 10.0, 10.3], "r²SCAN+rVV10": [9.6, 10.1, 10.5], "optB88-vdW": [9.5, 10.0, 10.3], "RPBE": [8.8, 9.5, 9.9], "range": [0.8, 0.6, 0.6], "range_without_RPBE": [0.2, 0.1, 0.2]}}, "from_the_gas": {"about": "Of an ideal gas that is trapped at every collision, and then either leaves or takes this step, on 15 sites a nm².", "collisions_per_site_and_s_at_10_Pa": [4600.0, 4100.0, 3800.0], "log10_chance_per_collision": {"rev-vdW-DF2": [0.0, 0.0, 0.0], "r²SCAN+rVV10": [0.0, 0.0, 0.0], "optB88-vdW": [0.0, 0.0, 0.0], "RPBE": [0.0, 0.0, 0.0], "range": [0.0, 0.0, 0.0], "range_without_RPBE": [0.0, 0.0, 0.0]}}}, "in_rev-vdW-DF2": {"apart": {"RhCl(PF3)2*": "Rh to 2 Rh and 2 Si; Cl to 2 Rh"}, "along_the_path": {"top": {"eV_against_the_top_on_the_structures_mesh": 0.0, "parting_Rh1–Cl2_Å": 2.97, "bonded": "Rh to 2 Rh and 2 Si; Cl to 3 Rh"}, "after": {"eV_against_the_top_on_the_structures_mesh": -0.26, "parting_Rh1–Cl2_Å": 4.3, "bonded": "Rh to 2 Rh and 2 Si; Cl to 3 Rh"}}, "at_the_top": {"bonds_to_the_slab_Å": {"Rh1–Si(l)": [2.38, 2.44], "Rh1–Rh(s)": [2.9, 2.91], "Cl2–Rh(s)": [2.4, 2.59, 2.59]}, "own_bonds_Å": {"Rh1–P4": 2.2, "F3–P4": 1.58, "P4–F5": 1.58, "P4–F6": 1.58, "Rh1–P8": 2.25, "F7–P8": 1.58, "P8–F9": 1.58, "P8–F10": 1.58}, "bader_charge_e": -0.74, "bader_charges_e": {"Rh1": -0.36, "Cl2": -0.42, "F3": -0.79, "P4": 2.44, "F5": -0.8, "F6": -0.79, "F7": -0.81, "P8": 2.38, "F9": -0.79, "F10": -0.8}, "work_function_eV": {"the_layer_alone": 5.2, "with_it": 5.24}, "wavenumbers_cm-1": "22 28 33 37 45 60 78 88 101 123 127 167 172 193 208 218 238 268 326 350 353 362 473 491 782 797 809 816 830 849", "structure_Å": "Rh1 0.00 0.00 1.70; Cl2 0.82 2.84 1.40; F3 -1.98 1.93 3.49; P4 -1.36 0.48 3.36; F5 -2.69 -0.35 3.49; F6 -0.86 0.34 4.85; F7 2.29 -2.42 2.50; P8 1.64 -1.02 2.86; F9 1.25 -1.42 4.34; F10 2.97 -0.23 3.22; Rh(s) 0.70 1.38 -0.75; Rh(s) 1.20 -1.24 -0.64; Si(l) -1.81 0.95 0.35; Si(l) -1.12 -1.68 0.44; Rh(s) 0.20 4.07 -0.80; Rh(s) 2.81 3.23 0.12"}}, "notes": ["On the clean face, the Rh–Cl distance is already 2.88 Å in the minimum before the saddle, which is past what counts as a bond. "], "doubts": ["Some of these results are doubtful; see the notes after them."], "notes_on_the_results": {"doubts": ["RhCl(PF3)2* is 0.23 eV higher in rev-vdW-DF2 in the lowest pose found with no bond past the usual limit.", "On PET-MAD 50 of 112 starts of RhCl(PF3)2* broke up, so it may split as it lands. Its state is only the lowest that stayed whole.", "RhCl(PF3)2* on the clean face is 0.16 eV higher in rev-vdW-DF2 in the lowest pose found with no bond past the usual limit.", "In rev-vdW-DF2 3 of 5 starts of RhCl(PF3)2* on the clean face didn't stay as they were. The lowest of those became Rh(PF3)* + PF3* + Cl*, 0.68 eV below the given state, which may be short-lived.", "On PET-MAD 63 of 112 starts of RhCl(PF3)2* on the clean face broke up, so it may split as it lands. Its state is only the lowest that stayed whole.", "Another path has a saddle in rev-vdW-DF2, at +0.09 eV from this top."]}, "run_times": ["a search for a fragment's layers with the learned potential PET-MAD (162 atoms): 6,352 s on 16 vCPUs (Intel Xeon).", "anneals by molecular dynamics, and relaxations with a learned potential, and not DFT (128 atoms): 90 s on one shared H100.", "relaxations with a learned potential, and not DFT (128 atoms): 1 s on one shared H100.", "rev-vdW-DF2 relaxation of a slab in our DFT code, 4 runs (128 atoms): 144 to 336 s each on 16 vCPUs (AMD EPYC, Intel Xeon).", "rev-vdW-DF2 single point on a slab in our DFT code, with a search for lower electronic states, 4 runs (128 to 138 atoms): 108 to 874 s each on 16 vCPUs (AMD EPYC, Intel Xeon).", "a search for a fragment's poses with the learned potential PET-MAD (138 atoms): 3,753 s on 16 vCPUs (Intel Xeon).", "a search for a step's saddles with the learned potential PET-MAD, 2 runs (138 atoms): 1,356 to 1,583 s each on 16 vCPUs (AMD EPYC, Intel Xeon).", "rev-vdW-DF2 search for a saddle and its ends in our DFT code, with the learned potential PET-MAD choosing the steps, 4 runs (138 atoms): 1,078 to 6,161 s each on 16 vCPUs (AMD EPYC, Intel Xeon).", "r²SCAN+rVV10 single point on a slab in our DFT code, with a search for lower electronic states, 2 runs (128 to 138 atoms): 284 to 305 s each on 16 vCPUs (AMD EPYC).", "optB88-vdW single point on a slab in our DFT code, with a search for lower electronic states, 2 runs (128 to 138 atoms): 135 to 264 s each on 16 vCPUs (AMD EPYC, Intel Xeon).", "RPBE single point on a slab in our DFT code, with a search for lower electronic states, 2 runs (128 to 138 atoms): 199 to 200 s each on 16 vCPUs (Intel Xeon).", "rev-vdW-DF2 force constants of an adsorbate by finite differences in our DFT code, 2 runs (138 atoms): 2,547 to 2,751 s each on 16 vCPUs (Intel Xeon)."]}